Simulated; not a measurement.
{"formula": "Ce5ThS6", "space_group": "C2/m", "property": "relaxed structure and formation energy", "method": {"name": "r²SCAN", "program": "our DFT code", "known_error": "On compounds other than oxides and halides in our tests, it missed measured formation enthalpies by 0.06 eV per atom and volumes by 1.6% on average. Its competing phases and elements may have used any of our builds. Put on one zero, their energies agreed within 0.13 meV per atom in nine of ten, but about one magnetic run in fifty ended in another state."}, "notes": ["A learned potential took the relaxation's first steps, and DFT finished it. No distortion of lower symmetry was looked for, except any that an order of spins or orbitals brings, so the crystal may be unstable against one.", "The values with spin–orbit coupling rest on a further run, with no atom moved and the spins started along c. All the others leave it out. In our tests on ThN and ThTe, the coupling raised the formation energy by 0.01 eV per atom in our DFT code, but by 0.06 and 0.03 in VASP.", "The hull is built from a list of measured and predicted phases of these elements, in the same method. Most of those were relaxed by a learned potential and then loosely by DFT, which in a few left the potential's cell as it was.", "In our tests the cohesive energies of Th to Cm missed by up to 1 eV per atom.", "The states at the Fermi level are averaged over about 0.1 eV.", "A label such as Ce1 counts that element's sites, in the structure's order.", "The formation energy is relative to fcc Ce, fcc Th and orthorhombic S₈.", "Our list of phases has no other structure of this formula, so none was compared.", "r²SCAN leaves the 4f electron of trivalent Ce at the Fermi level, which can make an insulator a metal. A partly filled 4f shell has several states in r²SCAN, and a calculation can end in one that is up to 0.1 eV per atom above the lowest.", "Thorium has no stable isotope, so this crystal is radioactive.", "r²SCAN can give a metal moments that are too large, or that the real one lacks, and can choose the wrong order.", "The moment on Ce is the spin alone, without the orbital moment, which opposes the spin and is usually larger."], "caution": "Some of these results are doubtful; see the notes after them.", "values": {"formation_energy_eV_per_atom": -2.292, "energy_above_hull_meV_per_atom": 6, "cohesive_energy_eV_per_atom": 5.92, "band_gap_eV": 0.0, "states_at_fermi_level_per_eV_per_atom": 0.8, "unenhanced_sommerfeld_coefficient_mJ_per_K2_per_mol_of_atoms": 1.89, "density_g_per_cm3": 6.45, "volume_Å3_per_atom": 24.15, "magnetic_order": "antiferromagnetic", "kind_of_order_is_decided_in_this_method": false, "net_moment_μB_per_formula_unit": 0.0, "formation_energy_with_spin_orbit_eV_per_atom": -2.286, "band_gap_with_spin_orbit_eV": 0.0, "states_at_fermi_level_with_spin_orbit_per_eV_per_atom": 0.82, "dimensions_of_bonding": 3, "is_polar": false, "nearest_neighbours_Å": {"Th–S": 2.87, "Ce–S": 2.89}, "neighbours": {"Ce1": "6 S (4 at 2.89 and 2 at 2.90 Å) [CeS₆ octahedron]", "Ce2": "6 S (4 at 2.89 and 2 at 2.90 Å) [CeS₆ octahedron]", "Ce3": "6 S (4 at 2.89 and 2 at 2.90 Å) [CeS₆ octahedron]", "Th": "6 S at 2.87 Å [ThS₆ octahedron]", "S1": "1 Th at 2.87 Å and 5 Ce (2 at 2.89 and 3 at 2.90 Å)", "S2": "1 Th at 2.87 Å and 5 Ce (4 at 2.89 and 1 at 2.90 Å)"}, "lowest_mixture_of_other_formulas": [{"formula": "CeS", "space_group": "Fm-3m", "share_of_atoms": 0.833, "formation_energy_eV_per_atom": -2.349, "structure_is_from": "the Materials Project"}, {"formula": "ThS", "space_group": "Fm-3m", "share_of_atoms": 0.167, "formation_energy_eV_per_atom": -2.041, "structure_is_from": "the Materials Project"}], "energy_above_that_mixture_meV_per_atom": 6}, "structure": {"cell": {"a": 7.073, "b": 12.27, "c": 7.082, "beta": 109.41}, "sites": [["Ce", "2a", 0, 0, 0], ["Ce", "4g", 0, 0.3321, 0], ["Ce", "4h", 0, 0.1668, 0.5], ["Th", "2d", 0, 0.5, 0.5], ["S", "4i", 0.253, 0, 0.7502], ["S", "8j", 0.2511, 0.1654, 0.2514]], "relaxed_in": "r²SCAN", "before_relaxation": {"source": "a calculated one from the Alexandria database", "space_group": "C2/m", "cell": {"a": 6.966, "b": 12.061, "c": 6.963, "beta": 109.46}, "sites": [["Ce", "2a", 0, 0, 0], ["Ce", "4g", 0, 0.3335, 0], ["Ce", "4h", 0, 0.1667, 0.5], ["Th", "2d", 0, 0.5, 0.5], ["S", "4i", 0.2493, 0, 0.7506], ["S", "8j", 0.2493, 0.1671, 0.2492]]}}, "notes_on_the_results": {"notes": ["Through their 6 S, Ce1 and Ce2 each share edges with 10 Ce and 2 Th, and corners with 4 Ce (Ce–S–Ce 179°) and 2 Th. Through its 6 S, Ce3 shares edges with 9 Ce and 3 Th, and corners with 6 Ce (Ce–S–Ce 179°). Through its 6 S, Th shares edges with 12 Ce, and corners with 6 Ce.", "The relaxed crystal is itself among the listed phases, one from Alexandria.", "The magnetic order is undecided, since the lowest states are too close to rank with confidence."]}, "run_times": {"relaxation_and_ground_state": ["The learned potential PET-MAD, first guess at the structure, which DFT may not use (12 atoms): 11 s on 4 vCPUs (AMD EPYC).", "Our DFT code, r²SCAN single point (12 atoms, 36 k-points, spin-polarised): 9.7 min on 4 vCPUs (Intel Xeon).", "Our DFT code, r²SCAN single point, 23 runs (spin-polarised): from 62 s (12 atoms, 180 k-points, light settings) to 32 min (12 atoms, 288 k-points) on 16 vCPUs, summing to 3.2 h.", "Our DFT code, r²SCAN relaxation, with its SCF unconverged, 3 runs (12 atoms, spin-polarised): from 4.0 min (135 k-points) to 7.4 min (288 k-points) on 16 vCPUs (Intel Xeon), summing to 16 min.", "Our DFT code, r²SCAN relaxation, 2 runs (12 atoms, 135 k-points, spin-polarised): 24 min (5 steps) and 45 min (7 steps) on 16 vCPUs (Intel Xeon).", "Our DFT code, r²SCAN relaxation (12 atoms, 288 k-points, spin-polarised, 4 steps): 43 min on 32 vCPUs (Intel Xeon).", "Our DFT code, r²SCAN single point, 14 runs: from 8 s (12 atoms, 180 k-points, light settings) to 11 min (24 atoms, 96 k-points, spin-polarised, light settings) on 16 vCPUs (Intel Xeon), summing to 64 min.", "Our DFT code, r²SCAN single point, with its SCF unconverged, 3 runs (12 atoms, spin-polarised): from 3.4 min (180 k-points, light settings) to 16 min (288 k-points) on 16 vCPUs (Intel Xeon), summing to 24 min.", "Our DFT code, r²SCAN relaxation, 2 runs (24 atoms, spin-polarised, 4 steps): 2.2 min (72 k-points) and 5.5 min (144 k-points) on 16 vCPUs (Intel Xeon).", "Our DFT code, r²SCAN single point with band energies (24 atoms, 144 k-points, bands at 226 k-points, spin-polarised): 6.1 min on 16 vCPUs (Intel Xeon).", "Our DFT code, r²SCAN single point with density of states (24 atoms, 32 k-points, 256-point k-mesh for the density of states, spin-polarised): 1.9 min on 16 vCPUs (Intel Xeon).", "Our DFT code, r²SCAN+SOC single point with density of states (24 atoms, 32 k-points, 256-point k-mesh for the density of states): 9.7 min on 16 vCPUs (Intel Xeon).", "Together these used 128 vCPU-hours."]}}